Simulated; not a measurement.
{"formula": "TeO2", "space_group": "P4_12_12", "property": "a dopant's or impurity's charge states, levels and formation energy", "of": {"defect": "S on O's site"}, "series": ["Guests on O's site in TeO2 (P4_12_12)", "S on O's site in different crystals"], "results": {"r²SCAN": {"method": {"name": "r²SCAN supercell at one k-point, searched from several starting structures in PBEsol, corrected for its size, and set against HSE06's band edges, with the energies of the states that are stable or nearly so from a larger supercell of 96 atoms", "program": "VASP 6.6.1 for the supercells and the alignment of the band edges, and our DFT code for the host's permittivities, gap in HSE06 and competing phases, with our own scripts for the search, the relaxations and the size correction", "known_error": "As it's run here, against 16 measured levels of s and p elements on a site (12 in Si or Ge), this method was 0.09 eV off on average, or 7% of the gap (34% at worst), where guessing mid-gap is 31% off. That passed our mark. It gave no value for 2 more. The tests of the method as it's run here weren't blind: the calculation, and our rules for which values count, were refined after results on those cases had been seen, though nothing was fitted to them. Formation energies were checked only for 8 interstitial 3d metals in Si, and were 0.43 eV (16%) from measured ones on average, and mostly too low.", "formation_energies": "They are VASP's, all lowered by 0.13 eV, which is our DFT code's difference from it on single points at a charge of 0, each with its own elements. That is because VASP's PAW files here are lighter."}, "values": {"host_band_gap_in_HSE06_eV": 4.17, "stable_charges": [4, 0, -2], "further_charges_may_be_stable": true, "transition_levels": [{"charges": "+4/0", "above_valence_band_eV": 1.43, "below_conduction_band_eV": 2.73}, {"charges": "0/-2", "above_valence_band_eV": 3.31, "below_conduction_band_eV": 0.86}], "formation_energy_with_fermi_level_at_valence_band_top_eV": {"+4": -3.55, "+3": -1.51, "+2": -0.57, "0": 2.18, "-1": 6.06, "-2": 8.8}, "formation_energy_with_fermi_level_in_mid_gap_eV": 2.18, "growth_for_these_energies": {"favours_the_defect": "most", "chemical_potentials_from_elements_at_0_K_eV": {"S": -1.02, "O": -1.58}, "in_equilibrium_with": ["elemental Te", "solid Te₂SO₇ from the Materials Project"]}}, "bader_charges": {"method": "Bader's partition of r²SCAN's density in our DFT code, on VASP's structures and spins, in units of e. They are usually much smaller than formal charges.", "by_the_cell's_charge": {"+4": {"guest": 1.31, "atom_that_it_replaces": -1.24, "nearest_neighbours": [{"element": "O", "count": 2, "mean_charge": -1.19, "in_the_perfect_crystal": -1.24}]}, "0": {"guest": -0.75, "atom_that_it_replaces": -1.24, "nearest_neighbours": [{"element": "Te", "count": 3, "mean_charge": 2.31, "in_the_perfect_crystal": 2.48}, {"element": "O", "count": 2, "mean_charge": -1.23, "in_the_perfect_crystal": -1.24}]}, "−2": {"guest": -0.78, "atom_that_it_replaces": -1.24, "nearest_neighbours": [{"element": "Te", "count": 3, "mean_charge": 1.91, "in_the_perfect_crystal": 2.48}, {"element": "O", "count": 1, "mean_charge": -1.24, "in_the_perfect_crystal": -1.24}]}}}, "second_code": {"method": "Our DFT code repeated the stable states in r²SCAN as single points on VASP's structures and spins, with its own PAW files and its own energies of the elements. It then searched each for a lower electronic state, with the spin free and the atoms held. The structures, the band edges, any change in a larger supercell and any hydrogen-like estimate are taken from the first calculation, so those aren't checked.", "levels_above_valence_band": {"(+4/0)": {"VASP_eV": 1.43, "dft_eV": 1.45, "difference_as_percent_of_the_gap": 0.5}, "(0/−2)": {"VASP_eV": 3.31, "dft_eV": 3.32, "difference_as_percent_of_the_gap": 0.3}}, "formation_energy_from_the_elements_in_mid_gap": {"VASP_eV": 2.87, "dft_eV": 2.74, "difference_as_percent": -4.4}, "search_by_charge": {"+4": "It found no state more than 0.05 eV lower.", "0": "It found no state more than 0.05 eV lower.", "−2": "It found no state more than 0.05 eV lower."}}, "g0w0": {"method": "Our DFT code ran G₀W₀ from r²SCAN, without spin–orbit coupling, on the host's own cell, with a k-mesh of 3×3×2, and on the defect's closed shells, with the supercell's 48 sites and one k-point. A closed shell's quasiparticle gives the level with the atoms held, and our own code corrects that for the cell's size, taking its charge as a point. VASP's energy of the relaxation that follows is added where an electron leaves, and subtracted where one arrives. A level that takes several electrons at once is the mean of its steps. These levels weren't converged in the cell's size or checked against measurements, and a d or f level can depend strongly on the functional from which G₀W₀ starts.", "host's_gap_eV": 4.62, "levels": {"(0/−2)": {"r²SCAN's_level_as_percent_of_HSE06's_gap": 79, "G₀W₀'s_level_above_its_valence_band_eV": 3.55, "as_percent_of_its_gap": 77, "steps": [{"from_charge": 0, "to_charge": -1, "G₀W₀'s_level_with_the_atoms_held_eV": 4.75, "r²SCAN's_relaxation_energy_eV": 0.53}, {"from_charge": -2, "to_charge": -1, "G₀W₀'s_level_with_the_atoms_held_eV": 1.89, "r²SCAN's_relaxation_energy_eV": 0.84, "change_in_a_larger_supercell_eV": 0.14}]}}}}, "HSE06": {"method": {"name": "HSE06 supercell at one k-point, with the atoms relaxed from where r²SCAN left them after a search in PBEsol, and corrected for its size, with r²SCAN's changes of energy in a larger supercell of 96 atoms", "program": "Our DFT code, after the semilocal runs in VASP 6.6.1, with our own scripts for the search, the relaxations and the size correction", "known_error": "As it's run here, against 18 measured levels of s and p elements on a site (13 in Si or Ge), this method was 0.08 eV off on average, or 9% of the gap (36% at worst), and mostly too high, where guessing mid-gap is 32% off. That passed our mark. The tests of the method as it's run here weren't blind: the calculation, and our rules for which values count, were refined after results on those cases had been seen, though nothing was fitted to them."}, "values": {"host_band_gap_eV": 4.2, "stable_charges": [4, 0, -2], "further_charges_may_be_stable": true, "transition_levels": [{"charges": "+4/0", "above_valence_band_eV": 1.4, "below_conduction_band_eV": 2.8}, {"charges": "0/-2", "above_valence_band_eV": 3.25, "below_conduction_band_eV": 0.94}]}}, "DD-RSH-CAM": {"method": {"name": "DD-RSH-CAM supercell at one k-point, with the atoms relaxed from where r²SCAN left them after a search in PBEsol, and corrected for its size, with r²SCAN's changes of energy in a larger supercell of 96 atoms", "program": "Our DFT code, after the semilocal runs in VASP 6.6.1, with our own scripts for the search, the relaxations and the size correction", "known_error": "As it's run here, against 16 measured levels of s and p elements on a site (13 in Si or Ge), this method was 0.10 eV off on average, or 10% of the gap (42% at worst), and mostly too high, where guessing mid-gap is 31% off. That passed our mark. It gave no value for 2 more. The tests of the method as it's run here weren't blind: the calculation, and our rules for which values count, were refined after results on those cases had been seen, though nothing was fitted to them."}, "values": {"host_band_gap_eV": 4.97, "stable_charges": [4, 0, -2], "further_charges_may_be_stable": true, "transition_levels": [{"charges": "+4/0", "above_valence_band_eV": 1.74, "below_conduction_band_eV": 3.23}, {"charges": "0/-2", "above_valence_band_eV": 3.69, "below_conduction_band_eV": 1.28}]}}}, "formation_energy_from_the_elements_in_mid_gap": {"about": "The guest comes from its element at 0 K, and any atom that it replaces returns to its own, so no compound limits their chemical potentials. The Fermi level is in the middle of HSE06's gap, and each method has its own lowest charge there. The elements have r²SCAN's structures and magnetic orders in each method, but for weak moments and moves worth under 0.05 eV, and any change that r²SCAN found in a larger supercell is added in each. Unless it's noted otherwise, the r²SCAN and rev-vdW-DF2 values are VASP's, shifted by our DFT code's difference from it on single points in r²SCAN. The HSE06 value comes from the same code and supercells as its levels, with no dispersion forces. The rev-vdW-DF2 value comes from single points in VASP on r²SCAN's structures and spins, at each charge within 0.5 eV of the lowest in r²SCAN. HSE06's and rev-vdW-DF2's formation energies haven't been checked against measurements.", "r²SCAN": {"program": "VASP, shifted towards our DFT code", "charge": 0, "energy_eV": 2.74}, "HSE06": {"program": "our DFT code", "charge": 0, "energy_eV": 2.66, "by_charge_with_fermi_level_at_valence_band_top_eV": {"+4": -2.93, "0": 2.66, "−2": 9.17}}, "rev-vdW-DF2": {"program": "VASP, shifted towards our DFT code", "charge": 0, "energy_eV": 2.6}, "agreement": {"on_the_sign": "they agree", "spread_eV": 0.14, "spread_as_percent_of_the_mean_size": 5}}, "explaining_quantities": {"about": "These are for the first supercell, and the charges that came out stable, except those whose energy is only an estimate. Each functional relaxes from the last one's structure, and stops once it's predicted to gain under 8 meV more (16 in r²SCAN, after its first step), so distances may be a few hundredths of an Å off its own minimum, or still the last one's. One k-point can split bonds that should be equal, by as much as 6% for a soft centre in a narrow gap, and so a splitting of that size doesn't show a real distortion. A guest's move off its site may be false too. Orbitals are Kohn–Sham ones at the supercell's one k-point, which misses the band edges, and count from that functional's own valence-band top with no correction for the cell's charge, so they aren't transition levels. The nearest atoms needn't all be bonded.", "host_band_edges_on_r²SCAN's_structure_with_the_mean_potentials_aligned": {"r²SCAN": {"valence_band_top_eV": 0.0, "conduction_band_bottom_eV": 3.41}, "HSE06": {"valence_band_top_eV": -0.56, "conduction_band_bottom_eV": 3.61}}, "host_static_permittivity_in_r²SCAN_principal_values": [19.5, 19.5, 24.2], "r²SCAN": {"moments_and_shares": "within VASP's atomic spheres", "nearest_atoms_of_the_replaced_atom_Å": {"Te": [1.88, 2.12]}, "by_charge": {"+4": {"nearest_atoms_Å": {"O": [1.65]}, "guest_off_its_site_Å": 1.04, "largest_move_of_a_host_atom_Å": 1.02, "the_cell's_moment_μB": 0, "highest_filled_orbital": {"eV": 0.34, "percent_on_the_guest": 14}, "lowest_empty_orbital": {"eV": 3.32, "percent_on_the_guest": 6}}, "0": {"nearest_atoms_Å": {"Te": [2.34, 2.53, 2.82], "O": [2.76, 2.81, 2.92]}, "guest_off_its_site_Å": 0.41, "largest_move_of_a_host_atom_Å": 0.37, "the_cell's_moment_μB": 0, "highest_filled_orbital": {"eV": 0.26, "percent_on_the_guest": 28}, "lowest_empty_orbital": {"eV": 3.54, "percent_on_the_guest": 2}}, "-2": {"nearest_atoms_Å": {"Te": [2.36, 2.51, 2.86], "O": [2.8, 2.94]}, "guest_off_its_site_Å": 0.36, "largest_move_of_a_host_atom_Å": 1.17, "the_cell's_moment_μB": 0, "highest_filled_orbital": {"eV": 1.38, "percent_on_the_guest": 4}, "lowest_empty_orbital": {"eV": 3.38, "percent_on_the_guest": 5}}}}, "HSE06": {"moments_and_shares": "Hirshfeld's and Voronoi's, in our DFT code", "nearest_atoms_of_the_replaced_atom_Å": {"Te": [1.87, 2.11]}, "by_charge": {"+4": {"nearest_atoms_Å": {"O": [1.63]}, "guest_off_its_site_Å": 1.02, "largest_move_of_a_host_atom_Å": 1.01, "the_cell's_moment_μB": 0, "highest_filled_orbital": {"eV": 0.35, "percent_on_the_guest": 15}, "lowest_empty_orbital": {"eV": 4.17, "percent_on_the_guest": 8}}, "0": {"nearest_atoms_Å": {"Te": [2.33, 2.53, 2.84], "O": [2.76, 2.8]}, "guest_off_its_site_Å": 0.43, "largest_move_of_a_host_atom_Å": 0.36, "the_cell's_moment_μB": 0, "highest_filled_orbital": {"eV": 0.29, "percent_on_the_guest": 34}, "lowest_empty_orbital": {"eV": 4.37, "percent_on_the_guest": 5}}, "-2": {"nearest_atoms_Å": {"Te": [2.35, 2.51, 2.86], "O": [2.8]}, "guest_off_its_site_Å": 0.38, "largest_move_of_a_host_atom_Å": 1.18, "the_cell's_moment_μB": 0, "highest_filled_orbital": {"eV": 1.46, "percent_on_the_guest": 6}, "lowest_empty_orbital": {"eV": 4.21, "percent_on_the_guest": 7}}}}, "DD-RSH-CAM": {"moments_and_shares": "Hirshfeld's and Voronoi's, in our DFT code", "nearest_atoms_of_the_replaced_atom_Å": {"Te": [1.85, 2.09]}, "by_charge": {"+4": {"nearest_atoms_Å": {"O": [1.61]}, "guest_off_its_site_Å": 1.03, "largest_move_of_a_host_atom_Å": 1.04, "the_cell's_moment_μB": 0, "highest_filled_orbital": {"eV": 0.31, "percent_on_the_guest": 16}, "lowest_empty_orbital": {"eV": 4.95, "percent_on_the_guest": 8}}, "0": {"nearest_atoms_Å": {"Te": [2.32, 2.55, 2.85], "O": [2.76, 2.81]}, "guest_off_its_site_Å": 0.45, "largest_move_of_a_host_atom_Å": 0.37, "the_cell's_moment_μB": 0, "highest_filled_orbital": {"eV": 0.3, "percent_on_the_guest": 39}, "lowest_empty_orbital": {"eV": 5.16, "percent_on_the_guest": 5}}, "-2": {"nearest_atoms_Å": {"Te": [2.31, 2.52, 2.89], "O": [2.81]}, "guest_off_its_site_Å": 0.38, "largest_move_of_a_host_atom_Å": 1.2, "the_cell's_moment_μB": 0, "highest_filled_orbital": {"eV": 1.47, "percent_on_the_guest": 6}, "lowest_empty_orbital": {"eV": 4.99, "percent_on_the_guest": 6}}}}}, "structure": {"host": {"relaxed_in": "r²SCAN", "relaxed_by": "our DFT code", "cell": {"a": 4.844, "c": 7.703}, "sites": [["Te", "4a", 0.0299, 0.0299, 0], ["O", "8b", 0.1388, 0.2619, 0.1841]], "starting_structure": "a measured one from the Crystallography Open Database"}, "defect_in_r²SCAN": {"supercell_vectors_Å": [[-9.689, 0.0, 0.0], [0.0, -9.689, 0.0], [-4.844, -4.844, 7.703]], "the_16_nearest_atoms_from_the_guest_by_charge_Å": {"+4": [["O", 0.73, -1.28, -0.52], ["O", -1.39, -0.49, 0.75], ["Te", -1.17, -0.41, -2.27], ["Te", -0.8, -0.24, 2.71], ["O", 0.49, -2.02, 2.16], ["Te", 1.77, 2.53, 0.55], ["Te", 1.64, -2.66, 0.79], ["O", 2.88, -1.04, 1.03], ["O", -1.98, 1.31, -2.23], ["O", 0.31, 0.17, -3.28], ["O", 0.5, 2.86, 1.88], ["O", 0.91, 3.33, -0.93], ["O", 2.7, 1.33, -2.03], ["O", 2.32, 0.89, 2.85], ["O", -0.06, -3.82, 0.03], ["O", -2.45, 0.89, 2.93]], "0": [["Te", -0.37, -1.44, -1.8], ["Te", 2.11, 1.37, 0.29], ["O", 0.99, 1.89, 1.74], ["Te", -0.57, -1.63, 2.23], ["O", -1.65, 0.21, -2.27], ["O", -1.75, -2.17, 0.87], ["O", 1.51, 2.44, -1.16], ["O", 1.31, -2.58, -1.2], ["Te", -3.01, 1.17, 0.25], ["O", -1.63, 2.72, 0.77], ["O", 0.77, -0.85, -3.18], ["O", -2.15, -0.27, 2.67], ["O", 0.72, -3.21, 1.65], ["O", 2.66, -0.26, 2.65], ["O", 3.16, 0.23, -2.16], ["O", 3.13, -2.09, 0.75]], "-2": [["Te", -0.36, -1.51, -1.77], ["Te", 1.96, 1.54, 0.33], ["O", -1.64, 0.13, -2.27], ["Te", -0.54, -1.57, 2.33], ["O", -1.77, -2.11, 1.02], ["O", -1.57, 2.43, 1.01], ["O", 0.53, 1.22, 2.81], ["O", 1.28, -2.68, -1.12], ["O", 1.66, 2.32, -1.41], ["Te", -2.97, 1.08, 0.37], ["O", 0.79, -0.95, -3.13], ["O", -2.09, -0.16, 2.74], ["O", 0.65, -3.28, 1.7], ["Te", -0.38, 2.9, 2.42], ["O", 3.05, -2.1, 0.86], ["Te", -0.21, 3.44, -1.68]]}}}, "notes": {"on all the methods": ["Charges from +4 to −2 were calculated, in a supercell of 48 atoms whose images lie 9.7 Å apart. There, at one mean-value k-point, away from Γ, VASP relaxed 121 defect structures with PBEsol, and then, with r²SCAN, the best at each charge that the defect held. A relaxation stops, often at its first step in the second functional, once it is predicted to gain under 4 meV more in the first or 8 meV in the second (16 after its first step), and that gain is counted. One that runs out of steps may have up to 50 meV left. The size correction (after Kumagai and Oba) uses a static permittivity of 19 to 24 by axis. Of the structures in PBEsol, 52 began from random distortions, at charges of +4, +3, +2, 0 and −2. Where PBEsol left other forms near the best there, the lowest few were relaxed in r²SCAN too. Last, 13 in PBEsol began from the best structure of a nearby charge. That stage found no clearly lower state that is counted. Since the first supercell's size can decide between close structures, two more of them, at a charge of +4, were relaxed in r²SCAN in a larger one too. No clearly lower state came of that.", "An electron that might trap itself beside it wasn't sought.", "Only the nearest neighbours are listed, so longer bonds may be left out.", "Every value leaves out spin–orbit coupling, which in r²SCAN narrows the host's gap by 0.09 eV (3%).", "The host was relaxed with its symmetry kept. On a coarser k-mesh that both codes took, VASP's gap with the supercell's PAW files differs from our DFT code's in HSE06 by +0.014 eV (+0.3%), and in DD-RSH-CAM by −0.061 eV (−1.2%). The conduction-band bottom is set by our DFT code's gap, so depths below it from VASP's cells would change by as much against VASP's own.", "DD-RSH-CAM's share of exact exchange comes from the electronic permittivity in r²SCAN, and wasn't made self-consistent. Fitted to the screening in the random-phase approximation on r²SCAN's bands, its inverse range is 1.34 Å⁻¹.", "The search can still miss a lower structure. In 91 settled defects of a random sample, twelve further random starting structures at each charge that they held lowered the least energy at some Fermi level by over 0.1 eV in 11, in r²SCAN's first supercell. The median of those falls was 0.4 eV (17% of the gap), and the largest 1.9 eV. Counting unstable charges too, 27 of 424 states fell by over 0.1 eV. This record's values include no such further random structures.", "To scale any error here, 0.1 eV is 2.4% of this crystal's gap in HSE06. The tests and other runs of ours that the methods' notes cite mostly used earlier builds of the programs."], "on r²SCAN": ["Aligned by the mean electrostatic potential, HSE06's valence-band top lies 0.56 eV below r²SCAN's, and its conduction-band bottom 0.20 eV above r²SCAN's, whose gap is 3.41 eV with the supercell's settings. Unless it is said below, a deep level stays put while those edges move, so its depth changes by that edge's shift.", "With r²SCAN, VASP also relaxed the states that are stable or nearly so in a larger supercell, of 96 atoms whose images lie 12.4 Å apart, and corrected them likewise. That changed their energies by +0.39 eV at +4, +0.43 eV at +3, +0.28 eV at +2, +0.02 eV at +1, −0.03 eV at 0, −0.03 eV at −1 and +0.11 eV at −2. The results include those changes, while the structures are the first cell's. Any other charge takes the change of the nearest one that was repeated. A still larger cell might move (+4/0) by up to as much again, either way.", "The level (+4/0) takes more than one electron at once (negative U), and there the charge +3 lies 0.61 eV higher, +2 lies 0.11 eV higher and +1 lies 0.62 eV higher with its hole self-trapped (and its self-interaction taken out). The level (0/−2) takes more than one electron at once (negative U), and there the charge −1 lies 0.57 eV higher.", "At a charge of 0, it has 3 Te at 2.34 to 2.82 Å and 2 O at 2.76 to 2.81 Å, where O had 3 Te at 1.88 to 2.93 Å and 2 O at 2.70 Å, and lies 0.4 Å off the site. At a charge of −2, it has 3 Te at 2.36 to 2.86 Å and 1 O at 2.80 Å, where O had 3 Te at 1.88 to 2.93 Å and 1 O at 2.70 Å, and lies 0.4 Å off the site, and one O atom has moved 1.2 Å off its site.", "At a charge of +2 it or the atoms near it can rearrange, but the best such structure that was found misses being stable by 0.11 eV where it comes nearest: it has 1 O at 1.66 Å, where O had 2 Te at 1.88 to 2.13 Å (of which 2 Te are now 2.53 to 2.76 Å away), and lies 0.9 Å off the site, and one Te atom has moved 0.8 Å away from the defect's site.", "At a charge of +3 at least one starting structure didn't settle, or moved atoms too far out for this cell, and is left out. The search stops at a charge of +4, though the defect may have more electrons to lose. So a level may be missing, and the formation energy too high where the Fermi level is low. Runs beyond it were made, but some didn't settle or moved atoms too far out for this cell.", "These further numbers aren't settled. The distortion that traps the hole costs 0.64 eV, so that its light would peak at 2.71 eV.", "With the Fermi level at the valence-band top, the formation energy is 1.36 eV at a charge of +1. By these runs that charge is never stable.", "O₂ is taken as no richer than at 1000 K and 1 bar, and all else is at 0 K. With the Fermi level less than 0.89 eV above the valence-band top its energy is below zero, so it would form until it had pushed the Fermi level back.", "HSE06 often makes so wide a gap too narrow, by a few tenths of an eV or, in the widest, by over 2 eV, so levels may lie further from one edge or both than is given, and one just inside the true gap may be missed. The edges' error also passes into the formation energies of charged states, and of those with a shallow or localised carrier.", "The chemical potentials rest on energies at 0 K in r²SCAN, by our DFT code, of the elements, the host and any competing phases, each relaxed within its symmetry and searched for lower magnetic states in small cells. Those phases were picked from lists of known and predicted crystals by earlier calculations and learned potentials' estimates, so one may have been missed. Unmeasured cells that seem to be only the host with a little of the guest weren't counted.", "Between the charges 0 and −2 this S's Bader charge changes by only 0.03 e, so the carriers that make that difference probably lie mostly on the host's atoms."], "on HSE06": ["Our DFT code then relaxed the perfect cell and eight of the defect's structures in HSE06, on the same lattice. The perfect cell's atoms moved by up to 0.02 Å, which gained 0.09 eV, and the defect's structures were given the same moves beforehand. The valence-band top and the gap of 4.20 eV are HSE06's by our DFT code for the crystal's own cell, whose atoms were relaxed likewise, but on a k-mesh and with its symmetry kept. That widened the gap by 0.03 eV.", "At each structure's end our DFT code searched for a lower electronic state, with the net spin free. The atoms were held in that search, so it can miss a state that is lower only once they have moved. For the states that count it found none more than 0.03 eV lower.", "With r²SCAN, VASP also relaxed the states that are stable or nearly so in a larger supercell, of 96 atoms whose images lie 12.4 Å apart, and corrected them likewise. That changed their energies by +0.39 eV at +4, +0.43 eV at +3, +0.28 eV at +2, +0.02 eV at +1, −0.03 eV at 0, −0.03 eV at −1 and +0.11 eV at −2. HSE06 wasn't run in that cell, and its energies at those charges are given the same changes. A still larger cell might move a level by up to as much again, either way. Any other charge takes the change of the nearest one that was repeated.", "As the Fermi level rises through the gap, the defect's charge goes from +4 to 0, then −2. (+4/0) lies 1.40 eV above the valence-band top and 2.80 eV below the conduction-band bottom. It takes more than one electron at once (negative U), and there the charge +3 lies 0.79 eV higher, +2 lies 0.18 eV higher and +1 lies 0.82 eV higher. (0/−2) lies 3.25 eV above the valence-band top and 0.94 eV below the conduction-band bottom. It takes more than one electron at once (negative U), and there the charge −1 lies 0.66 eV higher.", "Counting from the valence-band top, the study from r²SCAN's energies, in HSE06's gap of 4.17 eV on r²SCAN's structure, has (+4/0) at 1.43 eV; (0/−2) at 3.31 eV.", "At a charge of 0, it has 3 Te at 2.33 to 2.84 Å and 2 O at 2.76 to 2.80 Å, where O had 3 Te at 1.87 to 2.95 Å and 2 O at 2.71 Å, and lies 0.4 Å off the site. At a charge of −2, it has 2 Te at 2.35 to 2.51 Å and 1 O at 2.80 Å, where O had 2 Te at 1.87 to 2.12 Å and 1 O at 2.70 Å, and lies 0.4 Å off the site, and one O atom has moved 1.2 Å off its site.", "At a charge of +2 it can rearrange, but the best such structure that was found misses being stable by 0.18 eV where it comes nearest: it has 1 O at 1.65 Å, where O had 2 Te at 1.87 to 2.12 Å (of which 2 Te are now 2.49 to 2.79 Å away), and lies 0.9 Å off the site, and one Te atom has moved 0.8 Å away from the defect's site.", "The defect's own relaxation in HSE06 gained 0.05 eV at +4, 0.03 eV at +3, 0.02 eV at +2, 0.02 eV at +1, 0.01 eV at 0, 0.04 eV at −1 and 0.03 eV at −2.", "At a charge of +3 at least one starting structure didn't settle, or moved atoms too far out for this cell, and is left out. The search stops at a charge of +4, though the defect may have more electrons to lose. So a level may be missing where the Fermi level is low. Runs beyond it were made, but some didn't settle or moved atoms too far out for this cell.", "HSE06 often makes so wide a gap too narrow, by a few tenths of an eV or, in the widest, by over 2 eV, so levels may lie further from one edge or both than is given, and one just inside the true gap may be missed."], "on DD-RSH-CAM": ["Our DFT code then relaxed the perfect cell and eight of the defect's structures in DD-RSH-CAM, on the same lattice. The perfect cell's atoms moved by up to 0.05 Å, which gained 0.74 eV, and the defect's structures were given the same moves beforehand. The valence-band top and the gap of 4.97 eV are DD-RSH-CAM's by our DFT code for the crystal's own cell, whose atoms were relaxed likewise, but on a k-mesh and with its symmetry kept. That widened the gap by 0.08 eV. DD-RSH-CAM's share of exact exchange falls from 100% at short range to 20% at long range, which is the inverse of the crystal's electronic permittivity, and is half way between at 0.4 Å.", "At each structure's end our DFT code searched for a lower electronic state, with the net spin free. The atoms were held in that search, so it can miss a state that is lower only once they have moved. For the states that count it found none more than 0.03 eV lower.", "With r²SCAN, VASP also relaxed the states that are stable or nearly so in a larger supercell, of 96 atoms whose images lie 12.4 Å apart, and corrected them likewise. That changed their energies by +0.39 eV at +4, +0.43 eV at +3, +0.28 eV at +2, +0.02 eV at +1, −0.03 eV at 0, −0.03 eV at −1 and +0.11 eV at −2. DD-RSH-CAM wasn't run in that cell, and its energies at those charges are given the same changes. A still larger cell might move a level by up to as much again, either way. Any other charge takes the change of the nearest one that was repeated.", "As the Fermi level rises through the gap, the defect's charge goes from +4 to 0, then −2. (+4/0) lies 1.74 eV above the valence-band top and 3.23 eV below the conduction-band bottom. It takes more than one electron at once (negative U), and there the charge +3 lies 0.66 eV higher, +2 lies 0.10 eV higher and +1 lies 0.81 eV higher. (0/−2) lies 3.69 eV above the valence-band top and 1.28 eV below the conduction-band bottom. It takes more than one electron at once (negative U), and there the charge −1 lies 0.78 eV higher.", "Counting from the valence-band top, the study from r²SCAN's energies, in HSE06's gap of 4.2 eV, has (+4/0) at 1.43 eV; (0/−2) at 3.31 eV. That puts (+4/0) 2.73 eV and (0/−2) 0.86 eV below HSE06's conduction-band bottom.", "At a charge of 0, it has 2 Te at 2.32 to 2.55 Å and 2 O at 2.76 to 2.81 Å, where O had 2 Te at 1.85 to 2.10 Å and 2 O at 2.69 Å, and lies 0.5 Å off the site. At a charge of −2, it has 2 Te at 2.31 to 2.52 Å and 1 O at 2.81 Å, where O had 2 Te at 1.85 to 2.10 Å and 1 O at 2.69 Å, and lies 0.4 Å off the site, and one O atom has moved 1.2 Å off its site.", "At a charge of +2 it can rearrange, but the best such structure that was found misses being stable by 0.10 eV where it comes nearest: it has 1 O at 1.64 Å, where O had 2 Te at 1.85 to 2.10 Å (of which 2 Te are now 2.49 to 2.80 Å away), and lies 0.9 Å off the site, and one Te atom has moved 0.8 Å away from the defect's site.", "The defect's own relaxation in DD-RSH-CAM gained 0.33 eV at +4, 0.16 eV at +3, 0.10 eV at +2, 0.07 eV at +1, 0.03 eV at 0, 0.11 eV at −1 and 0.09 eV at −2.", "At a charge of +3 at least one starting structure didn't settle, or moved atoms too far out for this cell, and is left out. The search stops at a charge of +4, though the defect may have more electrons to lose. So a level may be missing where the Fermi level is low. Runs beyond it were made, but some didn't settle or moved atoms too far out for this cell.", "In our tests on oxides of Zn, Cd or main-group metals, DD-RSH-CAM's gap was usually wider than the measured one, in nine of them by 0.7 eV on average. So this gap may be too wide, and levels may lie nearer one edge or both than is given."]}, "run_times": ["HSE06 single point, with a search for lower states, in our DFT code (48 atoms): 151 s on 8 vCPUs (AMD EPYC).", "HSE06 relaxation, with a search for lower states, in our DFT code, 9 runs (48 atoms): 140 to 725 s each on 8 vCPUs (AMD EPYC, Intel Xeon).", "HSE06 band edges of the host in our DFT code (12 atoms): 13 s on 16 vCPUs (AMD EPYC).", "HSE06 relaxation of the host's own cell in our DFT code (12 atoms): 64 s on 8 vCPUs (Intel Xeon).", "HSE06 band edges of the host in our DFT code (12 atoms): 73 s on 8 vCPUs (Intel Xeon).", "DD-RSH-CAM single point, with a search for lower states, in our DFT code (48 atoms): 201 s on 8 vCPUs (AMD EPYC).", "DD-RSH-CAM relaxation, with a search for lower states, in our DFT code, 9 runs (48 atoms): 189 to 1,341 s each on 8 vCPUs (AMD EPYC, Intel Xeon).", "DD-RSH-CAM band edges of the host in our DFT code (12 atoms): 32 s on 16 vCPUs (AMD EPYC).", "DD-RSH-CAM relaxation of the host's own cell in our DFT code (12 atoms): 380 s on 8 vCPUs (Intel Xeon).", "DD-RSH-CAM band edges of the host in our DFT code (12 atoms): 66 s on 8 vCPUs (AMD EPYC).", "HSE06 single point of a reference in our DFT code, 2 runs (2 to 32 atoms): 10 to 114 s each on 8 vCPUs (AMD EPYC).", "r²SCAN single point, with a search for lower states, in our DFT code, 4 runs (48 atoms): 39 to 84 s each on 8 vCPUs (Intel Xeon).", "r²SCAN single point of a reference in our DFT code, 2 runs (2 to 32 atoms): 9 to 12 s each on 8 vCPUs (AMD EPYC).", "G₀W₀ of the host in our DFT code (12 atoms): 9 s on 16 vCPUs (AMD EPYC).", "G₀W₀ of a doped supercell in our DFT code, 2 runs (48 atoms): 30 to 62 s each on 16 vCPUs (AMD EPYC)."]}